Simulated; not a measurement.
{"formula": "BaLa(BO3)2", "space_group": "R-3", "property": "magnetic moments under pressure", "method": {"name": "r²SCAN, from cells of slightly less and more volume with the shape and atoms relaxed, at 0 K", "program": "dft", "known_error": "In our tests of r²SCAN on three strongly magnetic metals, the net moment's fall with pressure was within 12% of the measured one in two of them, but three times too small in YFe₂, and in 29 crystals whose d ln m/d ln V was 1 or more, another meta-GGA found no magnetic order in half, and typically differed by a factor of two in the rest."}, "notes": ["The remaining notes are on the crystal's structure and ground state.", "r²SCAN can give a metal moments that are too large, or that the real one lacks, and can choose the wrong order."], "caution": "The crystal's structure or ground state is in some doubt; see the notes after the results.", "structure": {"cell": {"a": 5.339, "c": 19.024}, "sites": [["Ba", "3a", 0, 0, 0], ["La", "3b", 0, 0, 0.5], ["B", "6c", 0, 0, 0.2446], ["O", "18f", 0.0327, 0.2712, 0.2449]], "relaxed_in": "r²SCAN", "starting_structure": "a calculated one from the Alexandria database"}, "values": {"log_moment_slope_with_log_volume": 0.14, "hydrostatic_bulk_modulus_GPa": 71.6}, "ground_state": {"method": "r²SCAN", "program": "dft", "energy_above_hull_meV_per_atom": 126, "magnetic_order": "ferromagnetic", "kind_of_order_is_decided_in_this_method": false}, "notes_on_the_results": {"notes": ["With 2% less and more volume (steps of 0.02 in ln V), and the shape and atoms relaxed, in the same magnetic order, the pressure changes by +1.49 and −1.37 GPa, which is a bulk modulus of 71.6 GPa. Each 1% of volume changes a by 0.17% and c by 0.66%.", "The integral of the spin density's size, which is 0.12 μB per atom, changes by −0.28% when squeezed and by +0.27% when stretched, so d ln m/d ln V is 0.14. The net moment doesn't change.", "The remaining notes are on the crystal's structure and ground state.", "The magnetic order is undecided, since a rougher run with opposed spins, which are slight within the atomic spheres, ended near or below parallel spins and wasn't followed up.", "The crystal's carriers and moments are those of holes in its anions' p bands. A functional without exact exchange spreads such holes too far, and so can a hybrid on the same symmetric structure. A real crystal would probably trap them, on single anions or in bonds between two, and not be a magnetic metal."]}, "run_times": {"this_property": ["r²SCAN relaxation in a fixed cell, 5 runs (10 atoms, 675 k-points, spin-polarised): from 10 s (2 steps) to 39 s (4 steps) on 16 vCPUs, summing to 1.8 min."]}}